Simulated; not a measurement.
{"formula": "ScGa3N4", "space_group": "Cm", "property": "point defect", "of": {"defect": "interstitial H"}, "method": {"name": "DD-RSH-CAM supercell at one k-point, with the atoms relaxed from where r²SCAN left them after a search in PBEsol, and corrected for its size, with r²SCAN's changes of energy in a larger supercell of 144 atoms", "program": "VASP 6.6.1, with our DFT code for the band gap and the permittivities, and pydefect 0.10.1 for the correction", "known_error": "Hydrogen's levels were 0.13 eV from measured ones on average in eight semiconductors, though in wide gaps it came out deep where a shallow state is also seen; those tests had no larger supercell and no relaxation in the hybrid."}, "notes": ["Charges from +1 to −1 were calculated, in a supercell of 72 atoms whose images lie 9.8 Å apart. There, at one mean-value k-point, away from Γ, VASP relaxed 29 defect structures with PBEsol, and then, with r²SCAN, the best at each charge that the defect held. A relaxation stops, often at its first step in the second functional, once it is predicted to gain under 4 meV more in the first or 8 meV in the second, and that gain is counted. One that runs out of steps may have up to 50 meV left. The size correction (after Kumagai and Oba) uses a static permittivity of 10.5 to 11.8 by axis.", "VASP then relaxed the perfect cell and three of the defect's structures in DD-RSH-CAM, on the same lattice. The perfect cell's atoms moved by up to 0.01 Å, which gained 0.02 eV, and the defect's structures were given the same moves beforehand. The valence-band top is the perfect cell's highest level, moved by r²SCAN's step from its k-point to the true top, and the gap of 3.7 eV is DD-RSH-CAM's by our DFT code. DD-RSH-CAM's share of exact exchange falls from 100% at short range to 17% at long range, which is the inverse of the crystal's electronic permittivity, and is half way between at 0.3 Å.", "Only its likeliest places were calculated, so a lower one may have been missed. Only the nearest neighbours are listed, so longer bonds may be left out.", "The remaining notes are on the crystal's structure and ground state.", "The gap in r²SCAN is typically 20 to 30% too narrow, by our tests."], "values": {"host_band_gap_eV": 3.74, "stable_charges": [1, -1], "transition_levels": [{"charges": "+1/-1", "above_valence_band_eV": 3.18, "below_conduction_band_eV": 0.56}]}, "structure": {"cell": {"a": 11.922, "b": 3.263, "c": 5.664, "beta": 118.33}, "sites": [["Sc", "2a", 0, 0, 0], ["Ga", "2a", 0.2433, 0, 0.9038], ["Ga", "2a", 0.4974, 0, 0.4916], ["Ga", "2a", 0.7493, 0, 0.4161], ["N", "2a", 0.057, 0, 0.7067], ["N", "2a", 0.3067, 0, 0.3015], ["N", "2a", 0.5645, 0, 0.242], ["N", "2a", 0.8014, 0, 0.8011]], "relaxed_in": "r²SCAN", "starting_structure": "an ordered model of a disordered alloy, made by putting other elements into a structure from the Materials Project or the Crystallography Open Database and relaxing it with the learned potential PET-OMat"}, "ground_state": {"method": "r²SCAN", "program": "our DFT code", "energy_above_hull_meV_per_atom": 135, "magnetic_order": "none"}, "notes_on_the_results": {"notes": ["With r²SCAN, VASP also relaxed the states that are stable or nearly so in a larger supercell, of 144 atoms whose images lie 12.4 Å apart, and corrected them likewise. That changed their energies by −0.02 eV at +1, +0.01 eV at 0 and −0.02 eV at −1. DD-RSH-CAM wasn't run in that cell, and its energies at those charges are given the same changes.", "As the Fermi level rises through the gap, the defect's charge goes from +1 to −1. (+1/−1) lies 3.18 eV above the valence-band top and 0.56 eV below the conduction-band bottom. It takes more than one electron at once (negative U), and there the charge 0 lies 0.54 eV higher by a hydrogen-like estimate.", "Counting from the valence-band top, the study from r²SCAN's energies, in HSE06's gap of 3.4 eV, has (+1/−1) at 2.74 eV. That puts (+1/−1) 0.65 eV below HSE06's conduction-band bottom.", "At a charge of +1, it has 1 N at 1.03 Å. At a charge of −1, it has 2 Sc at 1.91 Å and 1 Ga at 1.91 Å.", "The defect's own relaxation in DD-RSH-CAM gained 0.01 eV at +1, 0.02 eV at 0 and 0.00 eV at −1.", "From H₂ gas at 1000 K and 1 bar, whatever else that would form, H⁺ costs −1.34 eV with the Fermi level at the valence-band top."]}, "run_times": {"this_property": ["Our DFT code, r²SCAN DFPT permittivity and Born charges with their ground state (8 atoms, 160 k-points, further k-points of its own for the field's response): 51 s on 4 vCPUs (Intel Xeon 6975P-C).", "Our DFT code, RPA@r²SCAN dielectric matrix at one q-point with its ground state (8 atoms, 6 k-points, 870 empty bands, 150 eV screening cutoff): 11 s on 4 vCPUs (AMD EPYC).", "Our DFT code, DD-RSH-CAM single point (8 atoms, 108 k-points): 21 s on 16 vCPUs (AMD EPYC).", "Our DFT code, DD-RSH-CAM's screened stand-in single point with band energies (8 atoms, 108 k-points, bands at 4 k-points): 59 s on 16 vCPUs (AMD EPYC).", "Our DFT code, r²SCAN single point (8 atoms, 96 k-points): 5 s on 4 vCPUs (Intel Xeon 6975P-C).", "Our DFT code, HSE06 single point with band energies (8 atoms, 108 k-points, bands at 4 k-points): 42 s on 16 vCPUs (AMD EPYC).", "Our DFT code, r²SCAN single point with band energies (8 atoms, 225 k-points, bands at 4 k-points): 8 s on 4 vCPUs (AMD EPYC 9R45).", "Our DFT code, r²SCAN DFPT Γ-point phonons, permittivity and Born charges with their ground state (8 atoms, 160 k-points, further k-points of its own for the field's response): 17 s on 16 vCPUs (AMD EPYC).", "pydefect, finite-size charge corrections, 35 runs: 2 to 4 s each on 4 vCPUs (AMD EPYC), summing to 81 s.", "Its runs, timed or not, include those on the perfect crystal, and the semilocal search for the defect's structures."]}}